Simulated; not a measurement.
{"formula": "Sc2OsZn", "space_group": "P4/mmm", "property": "electric field gradients and quadrupole couplings", "method": {"name": "r²SCAN", "program": "dft", "known_error": "These runs use's own PAW data, which differ from the ground state's."}, "notes": ["The gradients are for atoms at rest. Vzz is the tensor's principal value of largest size. A coupling is the size of eQVzz/h, for the isotope's tabulated quadrupole moment Q (Stone, IAEA, INDC(NDS)-0833, 2021).", "Spin–orbit coupling is left out, which can move the gradients at and beside Os. In our tests it moved some heavy elements' by next to nothing, and Bi's in Bi₂Se₃ by over half.", "We haven't compared a gradient at Os with measurement, so the known error doesn't cover it."], "caution": "Some of these results are doubtful; see the notes after them.", "structure": {"cell": {"a": 3.272, "c": 6.563}, "sites": [["Sc", "2g", 0, 0, 0.2315], ["Os", "1c", 0.5, 0.5, 0], ["Zn", "1d", 0.5, 0.5, 0.5]], "relaxed_in": "r²SCAN", "starting_structure": "a calculated one from the Open Quantum Materials Database"}, "values": {"sites": {"Sc": {"Vzz_1e21_V_per_m2": 0.39, "asymmetry": 0.0, "isotope": "45Sc", "quadrupole_coupling_size_MHz": 2.08, "highest_NQR_line_MHz": 0.446}, "Os": {"Vzz_1e21_V_per_m2": 18.4, "asymmetry": 0.0, "Vzz_axis": "along c", "isotope": "189Os", "quadrupole_coupling_size_MHz": 382, "highest_NQR_line_MHz": 191}, "Zn": {"Vzz_1e21_V_per_m2": -0.53, "asymmetry": 0.0, "isotope": "67Zn", "quadrupole_coupling_size_MHz": 1.57, "highest_NQR_line_MHz": 0.472}}}, "ground_state": {"method": "r²SCAN", "program": "dft", "energy_above_hull_meV_per_atom": 0, "magnetic_order": "none"}, "notes_on_the_results": {"notes": ["By Löwdin's projections in the DFT code, Os's d orbitals hold 7.27 electrons, and dxy + dx²−y² − (dxz + dyz)/2 − dz² is −0.07, with z along the axis of Vzz. These counts move charge from anions to cations, so they compare only between sites with like neighbours, and to about 0.03 electron. A positive imbalance makes Vzz more positive, but uneven p orbitals, which aren't counted, often outweigh it.", "At Sc and Zn, a coarser mesh of k-points may change the gradient by up to a quarter, or by 0.04 × 10²¹ V/m² where it is small.", "The remaining notes are on the crystal's structure and ground state.", "Learned potentials relaxed some other structures of this formula and put them higher, and DFT didn't calculate them, so one may still be lower."]}, "run_times": {"this_property": ["r²SCAN single point with electric field gradients (4 atoms, 13,824 k-points): 54 s on 4 vCPUs (Intel Xeon).", "r²SCAN single point with electric field gradients on a coarser k-mesh as a check (4 atoms, 5,776 k-points): 40 s on 4 vCPUs (Intel Xeon).", "r²SCAN single point (4 atoms, 2,800 k-points): 27 s on 4 vCPUs (Intel Xeon).", "Together these used 8.1 vCPU-minutes."]}}